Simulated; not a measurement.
{"formula": "AgVBr6", "space_group": "R-3", "property": "effective masses", "method": {"name": "r²SCAN+rVV10 without spin–orbit coupling or phonons, as the bare bands' conductivity masses, averaged over each edge's carriers at 300 K", "program": "The DFT code and BoltzTraP2 26.3.1"}, "notes": ["A carrier's mass is the harmonic mean over directions.", "The distance to the next band is the least at one k-point, among the states within 0.1 eV of the edge.", "Coordinates of k are in the reciprocal axes of the conventional cell.", "The remaining notes are on the crystal's structure and ground state.", "r²SCAN+rVV10 puts Cu's and Ag's filled d levels too high, so such a compound's gap is typically 1 to 2 eV too narrow, and can close."], "caution": "Some of these results are doubtful; see the notes after them.", "structure": {"cell": {"a": 6.396, "c": 17.61}, "sites": [["Ag", "3a", 0, 0, 0], ["V", "3b", 0, 0, 0.5], ["Br", "18f", 0.0225, 0.3238, 0.4212]], "relaxed_in": "r²SCAN+rVV10", "starting_structure": "a calculated one from the Alexandria database"}, "values": {"electron_mass_mₑ": 1.0, "electron_masses_by_direction_mₑ": {"in the ab plane": 0.79, "along c": 2.4}, "electron_density_of_states_mass_mₑ": 2.2, "effective_density_of_conduction_states_at_300_K_per_cm3": 8.1e+19, "conduction_bottom_at": "zone-boundary point k = (0.5, 0, 0.5)", "distance_to_the_next_conduction_band_eV": 0.12, "hole_mass_mₑ": 1.5, "hole_masses_by_direction_mₑ": {"in the ab plane": 1.5, "along c": 1.5}, "hole_density_of_states_mass_mₑ": 5.1, "effective_density_of_valence_states_at_300_K_per_cm3": 2.9e+20, "valence_top_at": "zone-boundary point k = (0, 0.5, 1)", "distance_to_the_next_valence_band_eV": 0.0}, "ground_state": {"method": "r²SCAN+rVV10", "program": "dft", "energy_above_hull_meV_per_atom": 40, "magnetic_order": "none"}, "notes_on_the_results": {"notes": ["The gap of these bands, 0.28 eV, is well under HSE06's with spin–orbit coupling, 0.81, so their edges may be other states than the real ones, or have other shapes."], "on_the_method": {"known_error": "These bands' gap is far from HSE06's, which our tests don't cover, and a light band's mass can then be off by a factor of two or more."}}, "run_times": {"this_property": ["r²SCAN+rVV10 single point with band energies (8 atoms, 5×5×5 k-mesh, bands at 56 k-points): 13 s on 4 vCPUs (Intel Xeon).", "r²SCAN+rVV10 single point with band energies, 4 runs (8 atoms, 5×5×5 k-mesh): from 7 s (bands at 295 k-points) to 14 s (bands at 320 k-points) on 16 vCPUs (Intel Xeon), summing to 44 s.", "BoltzTraP2, band interpolation and Boltzmann transport (8 atoms, 6 bands, 584 irreducible k-points): 8 s on 4 vCPUs (AMD EPYC).", "Together these used 13 vCPU-minutes."]}}